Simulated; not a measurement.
{"formula": "C24H14O", "space_group": "P2_1", "property": "spin–orbit splittings at the band edges", "method": {"name": "r²SCAN with spin–orbit coupling", "program": "dft", "known_error": "In our tests on 11 semiconductors with no atom heavier than tellurium, r²SCAN's split-off energies were typically 5% under the measured ones (in Carrier and Wei, arXiv:cond-mat/0403409), while its gaps are usually too narrow, and its spin splittings have had only one test against measurement (Sakano et al., arXiv:1205.3005)."}, "notes": ["The bands, and so the gap, were made self-consistent with spin–orbit coupling, with no atom moved.", "Coordinates of k are in the reciprocal axes of the conventional cell.", "The remaining notes are on the crystal's structure and ground state.", "In a crystal of molecules, the gap in r²SCAN+rVV10 was typically 35 to 45% narrower than by G₀W₀ in our tests."], "values": {"r²SCAN_gap_without_the_coupling_eV": 2.11, "r²SCAN_gap_with_the_coupling_eV": 2.11, "valence_top_at": "near k = (0, 0.25, 0.5)", "conduction_bottom_at": "zone-boundary point k = (0.5, 0, −0.5)", "valence_spin_splitting_meV": 0, "conduction_spin_splitting_meV": 0, "conduction_spin_splitting_coefficient_α_eV_Å": "under 0.05"}, "structure": {"cell": {"a": 11.006, "b": 4.86, "c": 13.529, "beta": 101.01}, "sites": [["C", "2a", 0.0031, 0.0021, 0.3024], ["C", "2a", 0.0199, 0.5, 0.1075], ["C", "2a", 0.0236, 0.164, 0.8228], ["C", "2a", 0.0591, 0.8578, 0.2317], ["C", "2a", 0.079, 0.192, 0.3622], ["C", "2a", 0.1245, 0.3953, 0.7105], ["C", "2a", 0.1416, 0.5358, 0.0911], ["C", "2a", 0.1394, 0.1916, 0.7856], ["C", "2a", 0.1802, 0.8958, 0.2161], ["C", "2a", 0.2017, 0.2387, 0.3465], ["C", "2a", 0.2203, 0.7311, 0.1428], ["C", "2a", 0.2208, 0.6828, 0.5923], ["C", "2a", 0.2261, 0.4668, 0.663], ["C", "2a", 0.2516, 0.0982, 0.2762], ["C", "2a", 0.254, 0.0496, 0.8165], ["C", "2a", 0.2715, 0.8504, 0.8936], ["C", "2a", 0.3188, 0.7414, 0.5457], ["C", "2a", 0.3393, 0.3164, 0.6892], ["C", "2a", 0.354, 0.1087, 0.7671], ["C", "2a", 0.3817, 0.7115, 0.9211], ["C", "2a", 0.4274, 0.5864, 0.5683], ["C", "2a", 0.4364, 0.3792, 0.6388], ["C", "2a", 0.4656, 0.9632, 0.7968], ["C", "2a", 0.4799, 0.7682, 0.872], ["H", "2a", 0.0349, 0.8411, 0.9356], ["H", "2a", 0.1063, 0.4537, 0.4704], ["H", "2a", 0.1389, 0.8099, 0.5763], ["H", "2a", 0.1731, 0.4043, 0.0362], ["H", "2a", 0.1969, 0.804, 0.9322], ["H", "2a", 0.2561, 0.3933, 0.3933], ["H", "2a", 0.313, 0.757, 0.1278], ["H", "2a", 0.3109, 0.9094, 0.4921], ["H", "2a", 0.3456, 0.1403, 0.2671], ["H", "2a", 0.3927, 0.5576, 0.9801], ["H", "2a", 0.4331, 0.1588, 0.1065], ["H", "2a", 0.4572, 0.5038, 0.2399], ["H", "2a", 0.5048, 0.6304, 0.5318], ["H", "2a", 0.4781, 0.7633, 0.3442], ["O", "2a", 0.0406, 0.3349, 0.4358]], "relaxed_in": "r²SCAN+rVV10", "starting_structure": "a measured one from the Crystallography Open Database"}, "ground_state": {"method": "r²SCAN+rVV10", "program": "dft", "energy_above_hull_meV_per_atom": 167, "magnetic_order": "none"}, "notes_on_the_results": {"notes": ["Without the coupling, neither edge is a threefold level that lies clear of the other bands, so no split-off energy is given.", "Spins at the valence edge: the band's two branches lie within 1 meV of each other. The edge is a valley away from the k-points at which time reversal makes them meet, so it has no linear coefficient.", "Spins at the conduction edge: the band's two branches lie within 1 meV of each other. Near the zone-boundary point k = (0.5, 0, −0.5) they have no splitting that is linear in k, or one with a coefficient under 0.05 eV Å."]}, "run_times": {"this_property": ["r²SCAN single point, 2 runs (78 atoms): 11 s (16 k-points) and 53 s (60 k-points) on 16 vCPUs (Intel Xeon).", "r²SCAN single point with band energies, 2 runs (78 atoms, 16 k-points, bands at 45 k-points): 36 to 70 s each on 16 vCPUs (Intel Xeon).", "r²SCAN+SOC single point with band energies (78 atoms, 16 k-points, with a search for the band edges over many further k-points): 5.4 min on 16 vCPUs (Intel Xeon).", "Together these used 2.2 vCPU-hours."]}}